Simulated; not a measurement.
{"formula": "K2NaVF6", "space_group": "R-3m", "property": "lattice thermal conductivity", "of": {"temperature_K": 300}, "method": {"name": "harmonic phonons by finite displacements in r²SCAN+U", "program": "Our DFT code for the forces and phonopy 4.13 for the interpolation, with our own scripts for the force constants and sums", "known_error": "In our tests of r²SCAN, 11 of 136 crystals with a measured structure had an imaginary mode, and in 7 crystals whose lowest mode was at 20i to 73i cm⁻¹, VASP's lay within 9 cm⁻¹ of it."}, "notes": ["The remaining notes are on the crystal's structure and ground state.", "In our tests on five chlorides and bromides, the gap in r²SCAN with a U was up to 1.5 eV too narrow. We have tested no fluoride, whose gap may be several eV too narrow.", "r²SCAN+U can choose the wrong magnetic order, or give one to a crystal that really has none.", "With a U, an order of the d orbitals can distort a crystal far more than it really does."], "caution": "Some of these results are doubtful; see the notes after them.", "structure": {"cell": {"a": 5.854, "c": 14.425}, "sites": [["K", "6c", 0, 0, 0.2488], ["Na", "3a", 0, 0, 0], ["V", "3b", 0, 0, 0.5], ["F", "18h", 0.1559, 0.8441, 0.5778]], "relaxed_in": "r²SCAN+U (U = 1 eV on V)", "starting_structure": "a calculated one from the Materials Project"}, "values": {"conductivity_W_per_m_K": null}, "ground_state": {"method": "r²SCAN+U", "program": "our DFT code", "energy_above_hull_meV_per_atom": 0, "magnetic_order": "ferromagnetic", "kind_of_order_is_decided_in_this_method": false}, "notes_on_the_results": {"notes": ["No conductivity was calculated, since the Boltzmann equation needs every phonon to be real.", "There are imaginary modes at 2 of the 4 wavevectors that were calculated. The lowest calculated mode is 40i cm⁻¹ at Γ. It has 100% of its kinetic energy on F. F moves furthest. So the crystal would distort at 0 K, unless zero-point motion prevents it. Heat can make such a structure stable, which harmonic phonons can't show.", "Its d or f orbitals are ordered, and how its modes split depends on which of their states the search found.", "The remaining notes are on the crystal's structure and ground state.", "The crystal's structure is within 0.1 Å of space group Fm-3m.", "The crystal's relaxation began in space group Fm-3m with 10 atoms in the primitive cell, and didn't keep that symmetry.", "The magnetic order is undecided, since the lowest states are too close to rank with confidence.", "The gap depends on the order: in r²SCAN+U and on the same k-points, another state, with opposed spins and no net moment, has a gap that is 0.08 eV wider."]}, "run_times": {"this_property": ["Our DFT code, r²SCAN+U single point (10 atoms, 6×6×6 k-mesh, spin-polarised): 20 s on 4 vCPUs (AMD EPYC).", "Our DFT code, r²SCAN+U single point, 34 runs (spin-polarised): from 22 s (10 atoms, 6×6×6 k-mesh) to 62 s (20 atoms, 108 k-points) on 16 vCPUs (AMD EPYC), summing to 25 min.", "Our DFT code, PBEsol+U single point, 4 runs (10 atoms, spin-polarised): from 5 s to 9 s (both of those: 4×4×4 k-mesh) on 4 vCPUs (AMD EPYC), summing to 26 s.", "Our DFT code, PBEsol+U search for the lowest filling of the orbitals, 2 runs (10 atoms, 16 k-points, spin-polarised, light settings): 3 to 13 s each on 4 vCPUs (AMD EPYC).", "Our DFT code, PBEsol+U relaxation (10 atoms, 4×4×4 k-mesh, spin-polarised, 7 steps): 12 s on 4 vCPUs (AMD EPYC).", "Our DFT code, PBEsol+U relaxation (10 atoms, 320 k-points, spin-polarised, 2 steps): 8 s on 16 vCPUs (AMD EPYC).", "Our DFT code, PBEsol+U single point with band energies, 2 runs (10 atoms, 320 k-points, spin-polarised): 17 s (bands at 30 k-points) and 18 s (bands at 60 k-points) on 4 vCPUs (AMD EPYC).", "Our DFT code, PBEsol+U DFPT permittivity and Born charges with their ground state (10 atoms, 5×5×5 k-mesh, further k-points of its own for the field's response, spin-polarised): 34 s on 16 vCPUs (AMD EPYC).", "phonopy, phonon spectrum and thermal properties from given force constants (10 atoms): 3 s on 4 vCPUs (AMD EPYC).", "phonopy, phonon density of states from given force constants (10 atoms): 3 s on 4 vCPUs (AMD EPYC).", "Together these used 7.0 vCPU-hours."]}}